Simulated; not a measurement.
{"formula": "LaMn3Cr4O12", "space_group": "Im-3", "property": "electric field gradients and quadrupole couplings", "method": {"name": "r²SCAN+U (U = 1.7 eV on Mn and 1 eV on Cr)", "program": "dft", "known_error": "In our tests on 74 crystals, none a known magnet or with a U, 83 quadrupole couplings lay typically 10% from the measured ones, but small ones can be far off, and in four salts with nearly degenerate d orbitals Fe's Mössbauer splittings were mostly 1.6 to 3 times too large."}, "notes": ["The gradients are for atoms at rest. Vzz is the tensor's principal value of largest size. A coupling is the size of eQVzz/h, for the isotope's tabulated quadrupole moment Q (Stone, IAEA, INDC(NDS)-0833, 2021).", "The gradients are those of the magnetic state, whose order, uneven filling of the orbitals or slight distortion can give a site a gradient or an asymmetry that the structure's symmetry forbids. Where it makes a site's atoms differ, the largest is given. An NQR line leaves out the hyperfine field of that order, which would split it.", "The remaining notes are on the crystal's structure and ground state.", "In our tests on oxides, the gap in r²SCAN with a U missed measured ones by 0.5 eV on average, and was about as often too wide as too narrow.", "r²SCAN+U can choose the wrong magnetic order, or give one to a crystal that really has none."], "caution": "The crystal's structure or ground state is in some doubt; see the notes after the results.", "values": {"sites": {"La": {"Vzz_1e21_V_per_m2": 0.0}, "Mn": {"Vzz_1e21_V_per_m2": 9.41, "asymmetry": 0.26, "Vzz_axis": "along ⟨100⟩", "isotope": "55Mn", "quadrupole_coupling_size_MHz": 75.1, "highest_NQR_line_MHz": 22.2}, "Cr": {"Vzz_1e21_V_per_m2": -0.125, "asymmetry": 0.0, "isotope": "53Cr", "quadrupole_coupling_size_MHz": 0.454, "highest_NQR_line_MHz": 0.227}, "O": {"Vzz_1e21_V_per_m2": -5.53, "asymmetry": 0.08, "isotope": "17O", "quadrupole_coupling_size_MHz": 3.42, "highest_NQR_line_MHz": 1.03}}}, "structure": {"cell": {"a": 7.409}, "sites": [["La", "2a", 0, 0, 0], ["Mn", "6b", 0, 0.5, 0.5], ["Cr", "8c", 0.25, 0.25, 0.25], ["O", "24g", 0, 0.1772, 0.3098]], "relaxed_in": "r²SCAN+U (U = 1.7 eV on Mn and 1 eV on Cr)", "starting_structure": "a calculated one from the Materials Project"}, "ground_state": {"method": "r²SCAN+U", "program": "dft", "energy_above_hull_meV_per_atom": 0, "magnetic_order": "antiferromagnetic"}, "notes_on_the_results": {"notes": ["By Löwdin's projections, Mn's d orbitals hold 5.03 electrons, and dxy + dx²−y² − (dxz + dyz)/2 − dz² is −0.24, with z along the axis of Vzz. These counts move charge from anions to cations, so they compare only between sites with like neighbours, and to about 0.03 electron. A positive imbalance makes Vzz more positive, but uneven p orbitals, which aren't counted, often outweigh it.", "The remaining notes are on the crystal's structure and ground state.", "The electrons with a U may settle in several states, and this is the lowest that a search found in this cell."]}, "run_times": {"this_property": ["r²SCAN+U single point with electric field gradients (40 atoms, 108 k-points, spin-polarised): 33 s on 16 vCPUs (AMD EPYC).", "r²SCAN+U single point (40 atoms, 108 k-points, spin-polarised): 41 s on 16 vCPUs (AMD EPYC).", "Together these used 20 vCPU-minutes."]}}